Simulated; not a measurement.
{"formula": "RbLi2SbI6", "space_group": "R-3", "property": "Bader charges", "method": {"name": "r²SCAN+rVV10, with Bader's analysis of the density", "program": "our DFT code", "known_error": "In our tests on over 100 crystals, our DFT code's and VASP's mean charges of an element differed by 0.01 e in the median, and by about 0.3 e at most, in perchlorates, where our DFT code's match a calculation with all the electrons."}, "notes": ["A Bader charge is not an oxidation state: in a salt it's usually smaller, and in an alloy it also counts how the atoms share the space.", "Our own script averages the atoms' charges, and gives any maximum of the density on a bond between two like atoms of a non-metal or metalloid to those atoms.", "The values leave out spin–orbit coupling.", "The remaining notes are on the crystal's structure and ground state.", "The gap of a halide in r²SCAN+rVV10 is typically 25 to 35% too narrow, by our tests.", "With spin–orbit coupling a gap in r²SCAN+rVV10 is usually too narrow, so it needn't be nearer the real one than the gap without."], "structure": {"cell": {"a": 7.439, "c": 25.842}, "sites": [["Rb", "3a", 0, 0, 0], ["Li", "6c", 0, 0, 0.1669], ["Sb", "3b", 0, 0, 0.5], ["I", "18f", -0.002, 0.3252, 0.7673]], "relaxed_in": "r²SCAN+rVV10", "starting_structure": "a calculated one from the Alexandria database"}, "values": {"mean_charges_e": {"Rb": 0.84, "Li": 0.91, "Sb": 1.09, "I": -0.62}, "mean_basin_volumes_Å3": {"Rb": 30.0, "Li": 4.2, "Sb": 22.8, "I": 50.9}}, "ground_state": {"method": "r²SCAN+rVV10", "program": "our DFT code", "energy_above_hull_meV_per_atom": 33, "magnetic_order": "none"}, "notes_on_the_results": {"notes": ["The basins leave out 11% of the cell, where the density is under 0.001 electrons per bohr³."]}, "run_times": {"this_property": ["Our DFT code, r²SCAN+rVV10 single point with Bader charges (10 atoms, 100 k-points): 32 s on 4 vCPUs (Intel Xeon)."]}}